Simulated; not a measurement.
{"film": "RhSi", "face": "MnP-type RhSi(011)", "precursor": "[RhCl(PF3)2]2", "co_reactants": ["SiH3Cl"], "about": "A calculated cycle of thermal atomic layer deposition (ALD), in growth on one face of the film itself, so it says nothing of nucleation on another material. Its values are calculated, and use a measurement only where they say so. The precursor and the process may never have been tried, and volatility wasn't calculated. * marks an adsorbed species, (g) a gas and (s) a solid. Formulas show which atoms are joined, and no multiple bonds.", "caveat": "In rev-vdW-DF2's tests of this slab with Cl, CO and an adatom, a finer k-mesh than the energies' moved an energy of adsorption by up to 0.02 eV (1.2%), and more held layers by 0.05 eV (3.8%), where the percentages are of those energies' mean size. The film is taken to be this form of the crystal, though it may grow in another, or be amorphous.", "series": ["Thermal ALD on MnP-type RhSi(011) with SiH3Cl, in which the metal's precursor changes", "Thermal ALD on MnP-type RhSi(011) from [RhCl(PF3)2]2, in which the co-reactant changes", "Thermal ALD from [RhCl(PF3)2]2 and SiH3Cl, in which the film or its face changes"], "conditions": "[RhCl(PF3)2]2 at 10 Pa for 2 s, then SiH3Cl at 100 Pa for 10 s, each followed by 5 s in vacuum. Single RhCl(PF3)2 units are in equilibrium with larger molecules, which are taken to land as such units with no barrier.", "method": {"slab": "The slab was cut from the crystal at rev-vdW-DF2's lattice (a = 5.570, b = 3.107, c = 6.393 Å), and is 7.0 Å thick, with its lowest 50% of atoms held and Si outermost. In rev-vdW-DF2 it had the lowest surface energy of 38 endings of 9 low-index faces that aren't polar, each in its smallest cell, at chemical potentials midway between those of the film's equilibria with its two neighbouring solids.", "dft": "Plane-wave PAW DFT in our DFT code. Each adsorbed fragment and each step was calculated alone on a slab about 11 to 14 Å wide. Learned potentials proposed poses and paths, and rev-vdW-DF2 gave the structures and the adsorbates' harmonic vibrations. r²SCAN+rVV10, optB88-vdW and RPBE are single points on those. optB88-vdW is close kin to rev-vdW-DF2, so their agreement shows little. RPBE has no dispersion, and can leave a molecule unbound on those structures, which acts as a false barrier to its landing, so its kinetics means little for bulky precursors.", "network": "The steps were listed by rule: the loss of each ligand, the scissions of small fragments, chosen transfers of H and of ligands, and the ways to volatile products. A step outside that list may be faster. A metal complex or silane that any of our cycles doses is taken only in the pose in which it lands, even where a step makes it on the face. Some have a form that is lower by 0.2 to about 2 eV, so such a step can be far too slow.", "rates": "Harmonic transition-state theory, on the adsorbates' own modes less a saddle's lowest, with those under 50 cm⁻¹ raised to that, and ideal gases with their full entropy. There's no tunnelling, and equivalent paths count once. Diffusion and a molecule's landing in its adsorbed state are assumed to have no barrier. An atom joins or leaves a solid, with no barrier, as a bare adatom. On a flat face a lone one usually lies well above the solid, so the last ligand may leave more easily at a real step or island. A metal atom can also do so with one of the face's O, as at a kink, and in a further run with one halogen. Either can give etching, which may or may not be real. Where DFT's layers of a compound film's own elements, or of Al or Zn, gather into islands, atoms also pass straight between those and the solids, which can speed etching as well as growth, though a step's values are a lone adatom's. Other atoms first have to leave theirs.", "simulation": "Our own mean-field rate equations, with 15 sites a nm² and nothing fitted to measurements, ran from the clean face for up to 100 cycles. Residues can go on building up for thousands, so even a growth that isn't marked as still changing may later fall, or stop. By-products never return, one with a metal, Si or B but no C or H leaves no faster than its vapour pressure in that functional allows (where it isn't also a reactant, and the calculated solids and 100 Pa of O2 can make it up; RPBE's is often many powers of ten above the others', and can give false etching), and the face keeps its structure. In a cycle, residues stay on top and block the face, and a solid that their chemical potentials favour is only noted. The precursor was also run by itself, on the steps that all its cycles on this face share, and once more with its metal's carbides, nitrides, oxides and phosphides free to grow and one atomic layer of the film within reach. Any carbon of its own can also become graphite, with no barrier, in a third such run, and in no other. In those three its own O, and its N except on a nitride, are crowded as its other fragments are. No other solid has a surface of its own, so the model can miss the growth of an oxide that ends a real window. The cycles ended sooner only where they repeated exactly, or were very slow to integrate. Any others are marked as still changing if their deposit varied by over 5% plus 0.005 atoms a nm² in the last 30, unless they swing. A swing's mean can depend on the time steps. The metal and each calculated compound of the film's two elements can grow, with no barrier to nucleation or to mixing, though a bare metal atom reaches a compound only through its pure solid, and one atomic layer of the earlier film can react in each cycle, or in the whole of a reactant's run by itself. Many windows rest on that depth. Si or B that nothing takes up stays adsorbed, so its dose limits itself by assumption. Bare foreign adatoms that are under 1e-20 a site name no solid, unless the face also holds islands of them, or bare carbon chains. A gas whose solids weren't calculated is assumed to have another halide's vapour pressure: RhCl3 takes RhI3's. In rev-vdW-DF2 at 300 °C, 37 pairs of one metal's like chlorides, bromides and iodides, of which at least one was under 100 Pa, differed by a mean 0.8 powers of ten (6% of the free energy of vaporisation), and Mo's and Rh's fluorides by up to 4.", "crowding": "A fragment's binding weakens as in DFT's layers of it, or of one with the same two or more atoms other than H, and steeply beyond the densest, which a small cell can make too sharp for a large ligand. Any other, and NH3, is raised by the layer's spreading pressure times its van der Waals footprint, and if it's volatile by at most its binding. Any attraction in DFT's layers is left out, unless single atoms gather into islands. A gas with a calculated vapour pressure counts as volatile above 1e-4 Pa, a sharp switch that can itself start or stop the growth. Only this cycle's own layers lend their curves, so another cycle on this face may crowd the same fragment differently. A molecule that may lie on top of the layer takes almost no room, so one that evaporates slowly can pile up past a layer. A metal complex's saddle is raised as its reactants are, and any other by the mean of its two sides. There are no hydrogen bonds between unlike species, so NH3 and H2O are hindered too much. In 5678 of our rev-vdW-DF2 calculations of a fragment or a saddle in a layer of another, made after this rule was chosen, the mean rise was 0.52 eV, and 0.80 eV by this rule, whose mean error was 0.50 eV (77% of the rises' mean size). 40% of those layers were of O, CO, Cl or F, and 75% on pure metals. A full layer can jam, since a step's products need their whole size in it, which can give a false lack of growth. Growth can be very sensitive to those sizes: making one residue 7% smaller cut one cycle's a hundredfold, and giving fragments that differ only in H their own sizes, in place of one, moved some onsets by over 200 K, in several functionals alike. The model also assumes that H crowds only H, that bare metal atoms crowd only each other, that a co-reactant's own O, N, halogen, Si, B, Al or Zn species crowd only each other (but for O beside a halide or oxide precursor), and that all the rest crowd each other. In DFT's layers those groups do crowd each other. The assumption stands in for a real layer's defects and for reactions on top of it, so the groups' amounts can add up to more than a real face holds. One further run has a single group."}, "checks_against_measurements": ["This model missed our pass mark against published processes (70% of each outcome right, and temperatures within 50 K, better than guessing their median and 75% in order). So did an earlier version, whose cases guided its changes. It ran at its own doses, on flat faces, and is fitted to no case, but wasn't built blind to any. Growth counted, self-limited or not, at any temperature that the paper tried, unless one foreign solid stayed favoured. The figures are rev-vdW-DF2's. Its new cases are too few for a pass. Of 6 processes that grew the metal, it grew it in 3, but all of those are just old cases with one more dose. In 6 that grew an oxide or a nitride, it grew no metal, but nothing else either. For 7 precursors, its temperatures of decomposition were a mean 219 K from the published ones (42% of the absolute temperature; +162 K with its sign), or 120 K (23%; +40 K) if their carbon can become graphite, against 85 K for guessing their median. Many of the published ones are only upper bounds, and one is disputed. On the old cases, which are no test of the changes, it grew the metal in 19 of the 24 that did (RPBE in 4, and rev-vdW-DF2 in 2 if every adsorbate crowds every other), and wrongly in 3 of the 11 that didn't. It was off by 78 K (16%; +58 K) in 18 lowest reported temperatures of growth, against 47 K for guessing, and by 267 K (50%; +255 K) in 8 of decomposition, or 126 K (24%; +37 K) with graphite, against 86 K. Temperatures outside 50 to 650 °C count as those ends, and without graphite 9 of the 15 precursors didn't decompose below 650 °C. Most of the processes that grew the metal burn the ligands of Ru, Rh or Ir, and none confirms the model's growth from a chloride, or of a silicide or an aluminide.", "Against the tabulated enthalpies of 26 whole reactions of 12 precursors (halides, carbonyls and RuO₄), for each molecule of precursor, the mean absolute error was 1.57 eV (47% of the mean size) in rev-vdW-DF2, 1.59 (47%) in r²SCAN+rVV10, 1.94 (57%) in optB88-vdW and 1.76 (52%) in RPBE. Every one was too far uphill in every method, so the methods' spread doesn't show this error. VASP repeated three of them in all but RPBE, and was a further 0.05 to 0.36 eV uphill (2% to 13% of the error). In rev-vdW-DF2, 93 differences between them of over 0.3 eV (5.1 on average) were 15% off, and 95% had the right sign. So rev-vdW-DF2 missed our pass mark (0.5 eV and 15%). For 3 that burn two precursors' ligands, the mean absolute error was 5.53 eV (8.9% of the mean size) in rev-vdW-DF2, 4.46 (7.1%) in r²SCAN+rVV10, 5.67 (9.1%) in optB88-vdW and 4.88 (7.8%) in RPBE. So rev-vdW-DF2 missed our pass mark (the same).", "Against 15 barriers of small molecules on Ru, Rh, Ir and NiAl, derived from measurements (three are those of functionals that match molecular beams, one of them RPBE), the mean absolute error was 0.41 eV (46% of the mean size) in rev-vdW-DF2, 0.50 (55%) in r²SCAN+rVV10, 0.35 (39%) in optB88-vdW and 0.16 (18%) in RPBE. On average rev-vdW-DF2 put the 7 from the gas 0.56 eV (77%) too low, the 5 splittings on the surface 0.29 eV (31%) too low and the 3 recombinations 0.28 eV (22%) too high. In rev-vdW-DF2, 29 differences between them of over 0.2 eV (0.87 on average) were 58% off, and 86% had the right sign. So rev-vdW-DF2 missed our pass mark (0.2 eV and 25%, with differences under 50% off and 85% right in sign). RPBE met it. Trends between faces are barely tested. No measured case had a halogen, a precursor or a large ligand, or was on Mo or a silicide.", "Against 9 binding energies of H, O and small molecules on Ru, Rh and Ir, derived from measurements, the mean absolute error was 0.33 eV (29% of the mean size) in rev-vdW-DF2, 0.49 (43%) in r²SCAN+rVV10, 0.33 (29%) in optB88-vdW and 0.29 (25%) in RPBE. In rev-vdW-DF2, all of them were too strong. RPBE's error is mostly that of NH₃ and two alkanes, which it binds too weakly or not at all. In rev-vdW-DF2, 7 differences between them of over 0.2 eV (0.61 on average) were 25% off, and 100% had the right sign. So rev-vdW-DF2 missed our pass mark (0.2 eV and 25%, with differences under 50% off and 85% right in sign). Trends between faces are barely tested. No measured case had a halogen, a precursor or a large ligand, or was on Mo or a compound."], "this_network": {"fragments": 57, "steps": {"with a saddle": 65, "with no saddle on their lowest proposed path": 6, "with an estimated top": 4, "dropped, since a fragment of theirs falls apart by itself": 2}, "layers": 11}, "how_steps_are_given": "Each functional's list is the reaction energy and the barrier (electronic, in eV), and log10 of the rate constant per second at 200, 300 and 400 °C. All are for the bare face, and count from reactants that lie apart, so crowding changes them. A rate is the constant times each reactant's coverage, and a landing's is for one site at its dose's pressure. The bonds and the prefactor are rev-vdW-DF2's, and the prefactor goes with the electronic barrier at 300 °C. The lists of fastest steps rank only scissions, chosen transfers and desorption, and not additions or most other reverse steps, which may be faster.", "cycle": {"simulation": "rev-vdW-DF2's at 350 °C", "outcome": "self-limited growth; a dose converts or removes nearly all of the main solid within reach, so the amounts may depend on that assumed depth", "its last cycle's balance for each Rh atom, to two figures, without traces but with side reactions, which an endless supply of gas can make huge": "0.1 [RhCl(PF3)2]2(g) + 0.79 RhCl(PF3)2(g) + 3.3 SiH3Cl(g) → 0.33 Rh3Si4(s) + 0.17 SiHCl3(g) + 2 PF3(g) + 1.8 SiCl2(g) + 4.8 H2(g) + 0.19 HCl(g)", "route": "One closed route along that cycle's net flows, for one unit of Rh3Si4. Others run beside it, so its net reaction needn't be the balance.", "net": {"reaction": "3 RhCl(PF3)2(g) + 11 SiH3Cl(g) → Rh3Si4(s) + 6 PF3(g) + 7 SiCl2(g) + 33/2 H2(g)", "electronic energy, and free energy at 200, 300 and 400 °C with each gas at 1 bar, in eV": {"rev-vdW-DF2": [0.93, -9.42, -11.32, -13.23], "r²SCAN+rVV10": [4.48, -5.87, -7.77, -9.68], "optB88-vdW": [1.67, -8.68, -10.58, -12.49], "RPBE": [2.36, -7.99, -9.89, -11.8]}, "agreement": "The functionals agree on the sign at 300 °C, where they differ by up to 3.55 eV, or 36% of its mean size.", "by_other_methods": {"about": "Enthalpy at 298 K, partly from measurement. The gases and the solid's free atoms are in each method, in Gaussians, with rev-vdW-DF2's vibrations. The atoms condense by their elements' measured enthalpies of sublimation (CRC Handbook, 2000), and a compound forms from its elements in rev-vdW-DF2. It has no spin–orbit coupling, whose lowering of a heavy atom would put deposition further downhill. No rate or simulation uses it. Against the tabulated enthalpies of 12 reductions of gaseous halides and oxides by H₂, the mean absolute error was 0.46 eV (20% of the mean size) in ωB97M-V, 0.55 (23%) in ωB97M(2) and 0.35 (15%) in CCSD(T). So ωB97M-V missed our pass mark (0.5 eV and 15%). On the 26 reactions by which the slabs' methods were checked, the mean absolute error was 0.72 eV (21% of the mean size) in ωB97M-V, 0.85 (25%) in ωB97M(2) and 0.32 (9.4%) in CCSD(T). On the 3 that burn ligands, the mean absolute error was 1.68 eV (2.7% of the mean size) in ωB97M-V, 1.68 (2.7%) in ωB97M(2) and 0.32 (2.1%) in CCSD(T) (on the 1 that gave a value). No scored case had Rh or Ir.", "enthalpy_at_25_°C_eV": {"CCSD(T)": 1.12, "ωB97M-V": -0.03, "ωB97M(2)": 1.7}}}, "doses": [{"dose": "[RhCl(PF3)2]2", "sum": "3 RhCl(PF3)2(g) + 33/10 Si* → 3/5 Rh5Si3(s) + 6 PF3(g) + 3/2 SiCl2(g)", "steps": [{"step": "RhCl(PF3)2(g) → RhCl(PF3)2*", "times": "3", "rev-vdW-DF2": [-3.82, 0.0, -0.9, 1.1, 2.5], "r²SCAN+rVV10": [-4.12, 0.0, -2.0, 0.2, 1.8], "optB88-vdW": [-3.88, 0.0, -1.2, 0.9, 2.3], "RPBE": [-2.48, 0.0, 2.7, 3.6, 3.6]}, {"step": "RhCl(PF3)2* → RhCl(PF3)* + PF3*", "times": "3", "rev-vdW-DF2": [0.13, 0.8, 3.8, 5.3, 6.3], "r²SCAN+rVV10": [0.24, 0.85, 3.2, 4.8, 5.9], "optB88-vdW": [0.16, 0.77, 4.1, 5.5, 6.5], "RPBE": [0.45, 0.87, 3.0, 4.6, 5.7], "bonds_at_the_saddle": "Rh–P 2.94 Å", "log10_prefactor": 12.3}, {"step": "RhCl(PF3)* → Rh(PF3)* + Cl*", "times": "3", "rev-vdW-DF2": [-0.12, 0.34, 9.2, 9.8, 10.2], "r²SCAN+rVV10": [-0.12, 0.43, 8.2, 9.0, 9.6], "optB88-vdW": [-0.16, 0.3, 9.6, 10.2, 10.5], "RPBE": [-0.36, 0.25, 10.1, 10.6, 10.9], "bonds_at_the_saddle": "Rh–Cl 2.60 Å", "log10_prefactor": 12.8}, {"step": "Rh(PF3)* → Rh* + PF3*", "times": "3", "rev-vdW-DF2": [0.69, 1.48, -3.2, -0.5, 1.4], "r²SCAN+rVV10": [0.76, 1.59, -4.4, -1.4, 0.6], "optB88-vdW": [0.68, 1.47, -3.1, -0.4, 1.5], "RPBE": [0.75, 1.65, -5.0, -2.0, 0.2], "bonds_at_the_saddle": "Rh–P 3.70 Å", "log10_prefactor": 12.5}, {"step": "PF3* → PF3(g)", "times": "6", "rev-vdW-DF2": [1.17, 1.17, 4.9, 6.8, 8.2], "r²SCAN+rVV10": [1.45, 1.45, 1.9, 4.4, 6.1], "optB88-vdW": [1.17, 1.17, 4.9, 6.8, 8.2], "RPBE": [0.59, 0.59, 11.2, 12.0, 12.6], "log10_prefactor": 17.2}, {"step": "Rh* → Rh(s)", "times": "3", "reaction_energy_eV": {"rev-vdW-DF2": -0.7, "r²SCAN+rVV10": -0.77, "optB88-vdW": -0.65, "RPBE": -0.54}}, {"step": "3/4 Rh(s) + Si* → 1/4 Rh3Si4(s)", "times": "4", "reaction_energy_eV": {"rev-vdW-DF2": -0.84, "r²SCAN+rVV10": -1.01, "optB88-vdW": -0.78, "RPBE": -0.84}}, {"step": "5/11 Rh3Si4(s) → 3/11 Rh5Si3(s) + Si*", "times": "11/5", "reaction_energy_eV": {"rev-vdW-DF2": 0.23, "r²SCAN+rVV10": 0.37, "optB88-vdW": 0.22, "RPBE": 0.23}}, {"step": "Cl* + Si* → SiCl*", "times": "3/2", "rev-vdW-DF2": [0.34, 0.72, 4.7, 6.1, 7.0], "r²SCAN+rVV10": [0.35, 0.8, 3.8, 5.3, 6.4], "optB88-vdW": [0.38, 0.78, 4.1, 5.5, 6.6], "RPBE": [0.28, 0.77, 4.2, 5.7, 6.7], "bonds_at_the_saddle": "Si–Cl 2.31 Å", "log10_prefactor": 12.4}, {"step": "SiCl* + Cl* → SiCl2*", "times": "3/2", "rev-vdW-DF2": [0.04, 0.33, 9.0, 9.6, 10.0], "r²SCAN+rVV10": [0.01, 0.33, 9.0, 9.6, 10.0], "optB88-vdW": [0.05, 0.35, 8.8, 9.4, 9.9], "RPBE": [0.3, 0.52, 6.9, 7.9, 8.6], "bonds_at_the_saddle": "Si–Cl 3.46 Å", "log10_prefactor": 12.5}, {"step": "SiCl2* → SiCl2(g)", "times": "3/2", "rev-vdW-DF2": [2.71, 2.71, -10.9, -6.1, -2.8], "r²SCAN+rVV10": [3.11, 3.11, -15.2, -9.6, -5.7], "optB88-vdW": [2.66, 2.66, -10.4, -5.7, -2.4], "RPBE": [1.89, 1.89, -2.3, 1.0, 3.3], "log10_prefactor": 17.7}]}, {"dose": "SiH3Cl", "sum": "3/5 Rh5Si3(s) + 11 SiH3Cl(g) → Rh3Si4(s) + 11/2 SiCl2(g) + 33/2 H2(g) + 33/10 Si*", "steps": [{"step": "SiH3Cl(g) → SiH3Cl*", "times": "11", "rev-vdW-DF2": [-0.61, 0.0, 5.0, 5.0, 4.9], "r²SCAN+rVV10": [-0.69, 0.0, 5.0, 5.0, 4.9], "optB88-vdW": [-0.55, 0.0, 5.0, 5.0, 4.9], "RPBE": [0.08, 0.08, 0.8, 1.1, 1.4]}, {"step": "SiH3Cl* → SiH2Cl* + H*", "times": "11", "rev-vdW-DF2": [-1.09, 0.18, 10.7, 11.1, 11.3], "r²SCAN+rVV10": [-1.2, 0.2, 10.5, 10.9, 11.1], "optB88-vdW": [-1.06, 0.13, 11.2, 11.5, 11.6], "RPBE": [-0.97, 0.17, 10.8, 11.1, 11.4], "bonds_at_the_saddle": "Si–H 1.59 Å", "log10_prefactor": 12.6}, {"step": "SiH2Cl* → SiHCl* + H*", "times": "11", "rev-vdW-DF2": [-0.07, 0.4, 9.8, 10.4, 10.9], "r²SCAN+rVV10": [-0.1, 0.44, 9.3, 10.0, 10.6], "optB88-vdW": [-0.13, 0.41, 9.6, 10.3, 10.8], "RPBE": [-0.14, 0.37, 10.1, 10.7, 11.2], "bonds_at_the_saddle": "Si–H 2.38 Å", "log10_prefactor": 13.9}, {"step": "SiHCl* → SiCl* + H*", "times": "11", "rev-vdW-DF2": [0.07, 8.4, 9.2, 9.8], "r²SCAN+rVV10": [0.09, 0.53, 8.0, 8.9, 9.5], "optB88-vdW": [0.06, 0.57, 7.6, 8.6, 9.3], "RPBE": [-0.14, 0.35, 9.9, 10.5, 10.9], "bonds_at_the_saddle": "Si–H 1.99 Å", "log10_prefactor": 13.5}, {"step": "SiCl* → Cl* + Si*", "times": "11/2", "rev-vdW-DF2": [-0.34, 0.39, 8.2, 8.9, 9.4], "r²SCAN+rVV10": [-0.35, 0.46, 7.4, 8.3, 8.9], "optB88-vdW": [-0.38, 0.4, 8.0, 8.7, 9.3], "RPBE": [-0.28, 7.1, 8.0, 8.6], "bonds_at_the_saddle": "Si–Cl 2.31 Å", "log10_prefactor": 12.3}, {"step": "3/11 Rh5Si3(s) + Si* → 5/11 Rh3Si4(s)", "times": "11/5", "reaction_energy_eV": {"rev-vdW-DF2": -0.23, "r²SCAN+rVV10": -0.37, "optB88-vdW": -0.22, "RPBE": -0.23}}, {"step": "SiCl* + Cl* → SiCl2*", "times": "11/2", "values": "as above"}, {"step": "SiCl2* → SiCl2(g)", "times": "11/2", "values": "as above"}, {"step": "2 H* → H2*", "times": "33/2", "note": "Its top is the highest of several saddles.", "rev-vdW-DF2": [0.52, 0.73, 6.4, 7.7, 8.5], "r²SCAN+rVV10": [0.69, 0.84, 5.3, 6.7, 7.7], "optB88-vdW": [0.55, 0.88, 4.9, 6.4, 7.5], "RPBE": [0.46, 0.84, 5.3, 6.7, 7.7], "bonds_at_the_saddle": "H–H 1.30 Å", "log10_prefactor": 14.1}, {"step": "H2* → H2(g)", "times": "33/2", "rev-vdW-DF2": [0.05, 0.05, 11.7, 11.7, 11.6], "r²SCAN+rVV10": [0.05, 0.05, 11.7, 11.7, 11.6], "optB88-vdW": [0.07, 0.07, 11.6, 11.5, 11.5], "RPBE": [-0.01, 0.0, 12.4, 12.3, 12.1], "log10_prefactor": 12.2}]}]}, "competing_reactions": {"fastest_steps_of_each_reactant_and_ligand": {"RhCl(PF3)2*": [{"step": "RhCl(PF3)2* → Rh(PF3)2* + Cl*, with no saddle by assumption", "note": "Many starts of RhCl(PF3)2* fell apart as they relaxed on the learned potential PET-MAD, so the simulation lets it split and rejoin with no saddle, beside any path that has one. DFT didn't test that.", "reaction_energy_eV": {"rev-vdW-DF2": -0.58, "r²SCAN+rVV10": -0.59, "optB88-vdW": -0.57, "RPBE": -0.41}}, {"step": "RhCl(PF3)2* + Si* → Rh(PF3)2* + SiCl*", "rev-vdW-DF2": [-0.24, 0.36, 9.0, 9.6, 10.1], "r²SCAN+rVV10": [-0.24, 0.47, 7.8, 8.7, 9.3], "optB88-vdW": [-0.19, 0.4, 8.5, 9.3, 9.8], "RPBE": [-0.13, 0.47, 7.7, 8.6, 9.2], "bonds_at_the_saddle": "Rh–Cl 2.55 Å, Cl–Si 2.71 Å", "log10_prefactor": 12.8}, {"step": "RhCl(PF3)2* → Rh(PF3)2* + Cl*", "rev-vdW-DF2": [-0.58, 0.53, 7.0, 8.0, 8.7], "r²SCAN+rVV10": [-0.59, 0.68, 5.5, 6.7, 7.6], "optB88-vdW": [-0.57, 0.52, 7.2, 8.1, 8.8], "RPBE": [-0.41, 0.62, 6.1, 7.2, 8.1], "bonds_at_the_saddle": "Rh–Cl 3.89 Å", "log10_prefactor": 12.7}, {"step": "RhCl(PF3)2* → RhCl(PF3)2(g)", "rev-vdW-DF2": [3.82, 3.82, -22.0, -15.1, -10.3], "r²SCAN+rVV10": [4.12, 4.12, -25.3, -17.8, -12.6], "optB88-vdW": [3.88, 3.88, -22.7, -15.7, -10.7], "RPBE": [2.48, 2.48, -7.8, -3.4, -0.3], "log10_prefactor": 18.5}], "SiH3Cl*": [{"step": "SiH3Cl* → SiH3* + Cl*", "rev-vdW-DF2": [-1.13, 0.0, 12.2, 12.2, 12.2], "r²SCAN+rVV10": [-1.23, 0.01, 12.1, 12.1, 12.1], "optB88-vdW": [-1.12, 0.01, 12.1, 12.1, 12.1], "RPBE": [-1.08, 0.04, 11.8, 11.9, 11.9], "bonds_at_the_saddle": "Si–Cl 2.14 Å", "log10_prefactor": 12.2}, {"step": "SiH3Cl* → SiH2Cl* + H*", "values": "as above"}, {"step": "SiH3Cl* → SiH3Cl(g)", "rev-vdW-DF2": [0.61, 0.61, 9.8, 10.8, 11.5], "r²SCAN+rVV10": [0.69, 0.69, 8.9, 10.1, 10.9], "optB88-vdW": [0.55, 0.55, 10.4, 11.3, 11.9], "RPBE": [-0.08, 0.0, 13.0, 13.1, 13.1], "log10_prefactor": 16.2}], "PF3*": [{"step": "PF3* → PF2* + F*", "rev-vdW-DF2": [-0.85, 0.46, 7.5, 8.4, 8.9], "r²SCAN+rVV10": [-0.85, 0.55, 6.6, 7.6, 8.3], "optB88-vdW": [-0.88, 7.3, 8.1, 8.8], "RPBE": [-0.83, 0.61, 5.9, 7.0, 7.8], "bonds_at_the_saddle": "P–F 1.81 Å", "log10_prefactor": 12.4}, {"step": "PF3* → PF3(g)", "values": "as above"}]}, "the_precursor_alone": {"about": "One dose and purge of the precursor on the clean face at 400 °C, in rev-vdW-DF2's simulation.", "gases_given_off_less_taken_up_per_nm2": {"PF3(g)": 32, "RhCl(PF3)2(g)": -11, "[RhCl(PF3)2]2(g)": -2.5, "SiCl4(g)": 1.3, "Cl2(g)": 0.12}, "left_on_each_nm2": {"Cl*": 9.0, "SiCl3*": 0.5, "Rh*": 0.093}, "one_of_its_routes": "RhCl(PF3)2(g) → Rh(s) + 2 PF3(g) + Cl*", "steps": [{"step": "RhCl(PF3)2(g) → RhCl(PF3)2*", "values": "as above"}, {"step": "RhCl(PF3)2* → RhCl(PF3)* + PF3*", "values": "as above"}, {"step": "RhCl(PF3)* → RhCl* + PF3*", "rev-vdW-DF2": [0.52, 1.49, -3.5, -0.7, 1.2], "r²SCAN+rVV10": [0.57, 1.54, -4.0, -1.2, 0.8], "optB88-vdW": [0.5, 1.41, -2.7, -0.1, 1.8], "RPBE": [0.51, 1.4, -2.5, 0.0, 1.9], "bonds_at_the_saddle": "Rh–P 3.75 Å", "log10_prefactor": 12.4}, {"step": "PF3* → PF3(g)", "times": "2", "values": "as above"}, {"step": "RhCl* → Rh* + Cl*", "rev-vdW-DF2": [0.05, 0.26, 9.7, 10.2, 10.5], "r²SCAN+rVV10": [0.08, 0.34, 8.9, 9.5, 10.0], "optB88-vdW": [0.02, 0.26, 9.7, 10.2, 10.5], "RPBE": [-0.12, 0.24, 10.0, 10.4, 10.7], "bonds_at_the_saddle": "Rh–Cl 2.38 Å", "log10_prefactor": 12.5}, {"step": "Rh* → Rh(s)", "values": "as above"}]}, "by_thermodynamics": {"about": "Each reactant's most favourable overall reaction by itself or with the film, whatever its rate, among the calculated solids and this network's gases, by rev-vdW-DF2's free energy at 300 °C.", "[RhCl(PF3)2]2": {"reaction": "7/2 RhSi(s) + [RhCl(PF3)2]2(g) → 7/3 Rh2P(s) + 5/6 RhP2(s) + 2 SiClF3(g) + 3/2 SiF4(g)", "electronic energy, and free energy at 200, 300 and 400 °C with each gas at 1 bar, in eV": {"rev-vdW-DF2": [-10.6, -12.4, -12.74, -13.06], "r²SCAN+rVV10": [-11.07, -12.86, -13.2, -13.53], "optB88-vdW": [-10.84, -12.63, -12.97, -13.3], "RPBE": [-10.0, -11.79, -12.13, -12.46]}, "agreement": "The functionals agree on the sign at 300 °C, where they differ by up to 1.07 eV, or 8% of its mean size."}, "SiH3Cl": {"reaction": "9/4 RhSi(s) + SiH3Cl(g) → 3/4 Rh3Si4(s) + 1/4 SiCl4(g) + 3/2 H2(g)", "electronic energy, and free energy at 200, 300 and 400 °C with each gas at 1 bar, in eV": {"rev-vdW-DF2": [-0.23, -0.56, -0.61, -0.68], "r²SCAN+rVV10": [-0.24, -0.56, -0.62, -0.68], "optB88-vdW": [-0.14, -0.47, -0.52, -0.59], "RPBE": [-0.05, -0.38, -0.44, -0.5]}, "agreement": "The functionals agree on the sign at 300 °C, where they differ by up to 0.18 eV, or 33% of its mean size."}}, "decomposition_in_the_gas": {"method": "Single points in Gaussian bases in our DFT code, on PBE0-D3(BJ) structures, for the single steps that a search with the learned potential OrbMol-v2 found likeliest. Saddles have transition-state theory's rates, and bonds that break without one a ceiling, from rejoining at every collision. The rates are for 10 Pa of the vapour in 100 Pa of N2, and are forward ones alone, so less is lost where the products rejoin. Surfaces, chains and routes of several steps aren't counted, and can be far faster. Against 5 measured rates of silanes' and aluminium alkyls' eliminations at high pressure, the rates were off by a mean factor of 18.1 in ωB97M-V, 19.8 in PBE0-D3(BJ) and 86.0 in r²SCAN-D4. As free-energy barriers, in ωB97M-V, 8 differences between them of over 0.2 eV (0.68 on average) were 29% off, and 100% had the right sign. So ωB97M-V missed our pass mark (tenfold, with differences under 50% off and 85% right in sign). No transition metal's rate was checked, nor the slowing at low pressure. These rates aren't in the simulation.", "[RhCl(PF3)2]2": {"fastest_at_400_°C": "Rh2Cl2(PF3)4 → Rh2Cl2(PF3)3 + PF3", "log10 of a ceiling on the calculated channels' forward rate per second at 200, 300 and 400 °C": {"ωB97M-V": [-3.0, 1.0, 3.8], "PBE0-D3(BJ)": [-5.1, -0.7, 2.4], "r²SCAN-D4": [-7.0, -2.3, 1.1], "ωB97M(2)": [-5.8, -1.3, 1.9]}, "notes_on_the_results": {"doubts": ["The splitting of Rh2Cl2(PF3)4 isn't counted as decomposition. In ωB97M-V, under 0.1% of the formula units in 10 Pa are single RhCl(PF3)2 at 100 °C, and 0.626% at 400 °C. The total lacks their reactions with each other, and the oligomers' own channels, but for a neutral ligand's loss."]}}, "SiH3Cl": {"fastest_at_400_°C": "SiH3Cl → SiHCl + H2", "log10 of the calculated channels' forward rate per second at 200, 300 and 400 °C": {"ωB97M-V": [-16.1, -11.2, -7.7], "PBE0-D3(BJ)": [-14.9, -10.2, -6.9], "r²SCAN-D4": [-14.4, -9.8, -6.6], "ωB97M(2)": [-17.2, -12.1, -8.5], "CCSD(T)": [-16.5, -11.5, -8.0]}}}}, "simulated_growth": {"about": "Simulated every 25 °C. Growth is the metal's atoms a nm² in the last cycle, and counts from 0.15. It's unlimited, as in chemical vapour deposition, if it's over 30 or if a dose of the precursor by itself still deposits over a quarter as much after 200 to 1,900 s of it, on the shared steps, which lack any traps or routes that this cycle's add. That deposit may then still be changing, by tenfold or more. What one reactant deposits otherwise is named at about that share, and etching is a net loss of the metal. Such rates assume an endless supply of gas. Self-limited growth needn't be saturated, since the cycle may clear the residues that stop a reactant by itself. A window is where growth is self-limited, the metal's share of the deposit is within 9 at.% of the film's, the precursor doesn't go on depositing with its residues, and no foreign solid is named. One is named only if it's favoured at the end of every dose (in unlimited growth, of the precursor's), among the elements and the incomplete set of compounds, nearly all binary, that were calculated. The face also has to hold over one atom a nm² of each of its foreign elements, even if only in whole ligands, so a solid may be favoured within a window too. Of several, the one that gains most for each of its atoms is named, though another may be more stable. All four functionals put every checked deposition from a halide, a carbonyl or RuO4 too far uphill, by about half of its enthalpy's mean size, so a lack of growth, or etching, may be false even where they agree.", "doubt": "At 350 to 475 °C in rev-vdW-DF2; 400 to 500 °C in r²SCAN+rVV10; 325 to 450 °C in optB88-vdW; 275 to 300 and 475 to 650 °C in RPBE the deposit's ratio of Si to Rh is over an eighth off 1, so some or all of it is another silicide or the metal, though it counts as RhSi. Any metal from the precursor by itself grows at this compound face's rates, though it would soon cover the face, so such growth may be false. In rev-vdW-DF2 at 350 °C more of the metal goes into Rh3Si4 than into RhSi. It counts as the film because the whole deposit is within 9 at.% of its composition. In rev-vdW-DF2 at 350 to 400 °C a dose converts or removes nearly all of the main solid in the one layer within reach, so with a deeper reach it might go on. Near or below the simulated amounts of Cl*, DFT's layers rebuild the face or react, so their saturation is unsure, and a real face may go on reacting.", "rev-vdW-DF2": {"outcomes": {"50 to 200 °C": "no growth of RhSi", "225 to 325 °C": "self-limited growth, with solid SiP favoured", "350 °C": "self-limited growth; a dose converts or removes nearly all of the main solid within reach, so the amounts may depend on that assumed depth", "375 to 475 °C": "unlimited growth; a dose converts or removes nearly all of the main solid within reach, so the amounts may depend on that assumed depth", "500 to 575 °C": "unlimited growth, with solid Rh2P favoured; a dose converts or removes nearly all of the main solid within reach, so the amounts may depend on that assumed depth", "600 to 650 °C": "unlimited growth, with solid Rh2P favoured"}, "°C": [100, 150, 200, 250, 300, 350, 400], "Rh in a cycle": [0, 0, 0.044, 0.81, 2.3, 21, 33], "Si in a cycle": [0, 0, 0.059, 1.1, 3.0, 28, 44], "Rh from the precursor alone": [0, 0, 0.011, 0.018, 0.02, 0.06, 0.66], "still_changing_in_the_last_cycle": "250 to 325 and 650 °C", "at_200_°C_where_the_cycles_give_no_growth": {"left_on_each_nm2": {"Si*": 15, "Rh(PF3)*": 3.4, "Rh(PF3)2*": 0.13, "RhCl(PF3)*": 0.055}, "most_limiting_step": "Rh(PF3)* → Rh* + PF3*, in the dose and purge of SiH3Cl. Its barrier on the bare face is 1.48 eV. Made ten times faster both ways, it raises the growth a few cycles later from 0.044 to 0.29, the most of 15 tried that pile up no residue. Over the last 20 of 200 more cycles the mean growth is 0.28 with that haste, and 0.044 without. It makes a bare adatom, which real growth may not need."}}, "r²SCAN+rVV10": {"outcomes": {"50 to 200 °C": "no growth of RhSi", "225 to 250 °C": "no growth of RhSi, with solid SiP favoured", "275 to 375 °C": "self-limited growth, with solid SiP favoured", "400 to 425 °C": "self-limited growth; a dose converts or removes nearly all of the main solid within reach, so the amounts may depend on that assumed depth", "450 to 500 °C": "unlimited growth; a dose converts or removes nearly all of the main solid within reach, so the amounts may depend on that assumed depth", "525 to 650 °C": "unlimited growth, with solid Rh2P favoured; a dose converts or removes nearly all of the main solid within reach, so the amounts may depend on that assumed depth"}, "°C": [100, 150, 200, 250, 300, 350, 400], "Rh in a cycle": [0, 0, 0, 0.15, 1.2, 2.1, 28], "Si in a cycle": [0, 0, 0, 0.2, 1.7, 2.9, 37], "Rh from the precursor alone": [0, 0, 0, 0.029, 0.028, 0.013, 0.033], "still_changing_in_the_last_cycle": "300 to 375 °C", "earlier_cycles_that_did_grow_where_the_last_doesn't,_if_ten_or_more": {"250 °C": 84}, "at_250_°C_where_the_cycles_give_no_growth": {"left_on_each_nm2": {"Si*": 15, "Rh(PF3)*": 2.4, "RhCl(PF3)*": 0.8, "P*": 0.21}, "most_limiting_step": "RhCl(PF3)* → RhCl* + PF3*, in the dose and purge of SiH3Cl. Its barrier on the bare face is 1.54 eV. Made ten times faster both ways, it raises the growth a few cycles later from 0.15 to 1.3, the most of 15 tried that pile up no residue. Over the last 20 of 200 more cycles the mean growth is 1.1 with that haste, and 0.14 without."}}, "optB88-vdW": {"outcomes": {"50 to 75 °C": "no growth of RhSi", "100 to 200 °C": "no growth of RhSi, with solid SiP favoured", "225 to 300 °C": "self-limited growth, with solid SiP favoured", "325 to 350 °C": "self-limited growth; a dose converts or removes nearly all of the main solid within reach, so the amounts may depend on that assumed depth", "375 to 450 °C": "unlimited growth; a dose converts or removes nearly all of the main solid within reach, so the amounts may depend on that assumed depth", "475 to 600 °C": "unlimited growth, with solid Rh2P favoured; a dose converts or removes nearly all of the main solid within reach, so the amounts may depend on that assumed depth", "625 to 650 °C": "unlimited growth, with solid Rh2P favoured"}, "°C": [100, 150, 200, 250, 300, 350, 400], "Rh in a cycle": [0, 0, 0.058, 0.87, 2.1, 30, 35], "Si in a cycle": [0, 0, 0.078, 1.2, 2.8, 40, 46], "Rh from the precursor alone": [0, 0, 0.029, 0, 0.029, 0.028, 0.41], "still_changing_in_the_last_cycle": "250 to 300 and 650 °C", "at_200_°C_where_the_cycles_give_no_growth": {"left_on_each_nm2": {"Si*": 15, "Rh(PF3)*": 3.5, "Rh(PF3)2*": 0.065, "Cl*": 0.065}, "most_limiting_step": "Rh(PF3)* → Rh* + PF3*, in the dose and purge of SiH3Cl. Its barrier on the bare face is 1.47 eV. Made ten times faster both ways, it raises the growth a few cycles later from 0.058 to 0.43, the most of 16 tried that pile up no residue. Over the last 20 of 200 more cycles the mean growth is 0.39 with that haste, and 0.058 without. It makes a bare adatom, which real growth may not need."}}, "RPBE": {"outcomes": {"50 to 250 °C": "no growth of RhSi", "400 to 625 °C": "self-limited growth; a dose converts or removes nearly all of the main solid within reach, so the amounts may depend on that assumed depth", "650 °C": "unlimited growth; a dose converts or removes nearly all of the main solid within reach, so the amounts may depend on that assumed depth"}, "°C": [100, 150, 200, 250, 300, 350, 400], "Rh in a cycle": [0, 0, 0, 0.035, 0.76, 4.5, 16], "Si in a cycle": [0, 0.0096, 0, 0.047, 0.95, 4.7, 16], "Rh from the precursor alone": [0, 0, 0.021, 0, 0, 0, 0.025], "still_changing_in_the_last_cycle": "175 °C", "at_250_°C_where_the_cycles_give_no_growth": {"left_on_each_nm2": {"Si*": 13, "Rh(PF3)*": 3.6}}}, "rev-vdW-DF2, if every adsorbate crowds every other": {"50 to 125 °C": "no growth of RhSi", "150 to 200 °C": "no growth of RhSi, with solid Rh2P favoured", "350 to 425 °C": "self-limited growth; a dose converts or removes nearly all of the main solid within reach, so the amounts may depend on that assumed depth", "450 to 550 °C": "unlimited growth; a dose converts or removes nearly all of the main solid within reach, so the amounts may depend on that assumed depth", "575 °C": "unlimited growth", "600 to 650 °C": "no growth of RhSi"}, "rev-vdW-DF2, if a metal atom can join or leave the film with one halogen, as at a kink": {"50 to 200 °C": "no growth of RhSi", "225 to 325 °C": "self-limited growth, with solid SiP favoured", "350 °C": "self-limited growth; a dose converts or removes nearly all of the main solid within reach, so the amounts may depend on that assumed depth", "375 to 475 °C": "unlimited growth; a dose converts or removes nearly all of the main solid within reach, so the amounts may depend on that assumed depth", "500 to 575 °C": "unlimited growth, with solid Rh2P favoured; a dose converts or removes nearly all of the main solid within reach, so the amounts may depend on that assumed depth", "600 to 650 °C": "unlimited growth, with solid Rh2P favoured"}}, "one_simulated_cycle": {"about": "Cycle 100 of rev-vdW-DF2's simulation at 350 °C, on each nm². Only the largest amounts are given.", "doses": [{"dose": "[RhCl(PF3)2]2", "gases_given_off_less_taken_up": {"PF3(g)": 42, "RhCl(PF3)2(g)": -16, "SiCl2(g)": 5.2, "[RhCl(PF3)2]2(g)": -2.2}, "left_after_its_purge": {"Cl*": 5.1, "SiCl2*": 2.5, "SiCl3*": 0.62}, "change_in_solids": {"Rh2Si(s)": 4.9, "Rh5Si3(s)": 3.5, "Rh3Si4(s)": -2.1}}, {"dose": "SiH3Cl", "gases_given_off_less_taken_up": {"H2(g)": 100, "SiH3Cl(g)": -69, "SiCl2(g)": 32, "HCl(g)": 3.9, "SiHCl3(g)": 3.5}, "left_after_its_purge": {"Si*": 15, "Cl*": 1.6}, "change_in_solids": {"Rh3Si4(s)": 9.1, "Rh2Si(s)": -4.9, "Rh5Si3(s)": -3.5}}]}, "simulated_window_up_to_400_°C": {"rev-vdW-DF2": "350 °C", "r²SCAN+rVV10": "400 °C", "optB88-vdW": "325 to 350 °C", "RPBE": "275 to 400 °C", "agreement": "All have one, but no temperature is in all of them.", "rev-vdW-DF2, if every adsorbate crowds every other": "225 to 400 °C", "rev-vdW-DF2, if a metal atom can join or leave the film with one halogen, as at a kink": "350 °C", "solids_within_a_cycle": "At 350 °C rev-vdW-DF2 favours solid Rh2P after [RhCl(PF3)2]2, by 0.24 eV an atom. The model keeps such atoms on top, for another dose to remove, so a real film may be less pure, or that solid.", "self-limited growth, without the window's other conditions": {"rev-vdW-DF2": "225 to 350 °C", "r²SCAN+rVV10": "275 to 400 °C", "optB88-vdW": "225 to 350 °C", "RPBE": "275 to 400 °C"}}}